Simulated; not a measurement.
{"series": "XPS lines: A vacancy of Ti, in a stack of orthorhombic Hf₀.₅Zr₀.₅O₂ between TiN(111) electrodes with 5.6 more O per nm², by its depth", "what_changes": "its depth. The atom with the hole differs too, as each member says", "about": "These values are gathered from the members' own records, and the series may have further members that aren't given here. A pair of members is compared in the methods that have both. The methods disagree on it if two put it in opposite orders, each by more than any stated margin, and it's otherwise too close to tell if one is within that margin. Signs are counted likewise. A percentage is null where the mean size is within the margin. Agreement between methods doesn't show that they're right.", "quantities": [{"quantity": "the change that the defect makes in an atom's N 1s binding energy, in eV", "methods_and_checks": ["XPS binding energies by ΔSCF in VASP 6.6.1, with plane waves to 420 eV and PAW potentials, in the meta-GGA r²SCAN, the meta-GGA LAK and the GGA PBEsol, each self-consistent. A binding energy is the total energy with one core electron taken from one atom, less the ground state's, with the atoms held. The valence electrons relax about the hole. The hole is spherical and has no spin, and the other core electrons are frozen, so there are no multiplets, spin–orbit splittings, satellites or widths. The structures were relaxed beforehand in our DFT code's r²SCAN. The runs have the one k-point (¼, ¼, 0), 0.2 eV of Gaussian smearing and no spin. The electron goes to the Fermi level, so the cell stays neutral. The hole's periodic images are removed by this study's own model of a Gaussian charge between grounded plates, with the oxide's calculated optical permittivity. The metal's electrons screen the hole, partly on its own atom, whose gain is counted in the bands within about 1 eV of the Fermi level. Holes are made only in the metal and within about 5.5 Å of it, since in so small a cell a further one and its images can pull the oxide's conduction band down to the Fermi level. The defect has the lowest form that a search found near its site, from starts that were built by rule or proposed by learned potentials. It's named as it was built, and its bonds show what it became. Only a few of the added and near atoms have a hole. Most near ones were picked for a bond to an added atom or for the largest change of their potential in our DFT code, so they aren't typical. The Fermi level sets its charge. Its own images are removed by that model too, with the static permittivity and a charge that is fitted to the far atoms' levels. Each binding energy is calculated as a difference from the same line in a gas, and put on an absolute scale by the measured N 1s at 405.56 eV in NH₃ (as given in Huang, J. Chem. Theory Comput., 20, 7990, 2024). A shift uses no measured value. Against measurements, this study's HSE06 values (r²SCAN's at metals) were off on average by 0.32 eV (28.4%) in 55 shifts of atoms at interfaces or defects (with the right sign in 50 of the 51 of 0.3 eV or more), 0.33 eV (12.1%) in 16 shifts between layers (with the right sign in 16 of the 16 of 0.3 eV or more) and 0.42 eV (42% of a typical shift of 1 eV) in 38 lines counted from another element's or from a metal's Fermi level. Our marks are 25% with nine right signs in ten for each of the first two groups, and 0.5 eV for the third. By those, the first misses. Without GeO₂'s values, whose miss led us to change Ge's PAW file, the first group was 0.29 eV (26.6%) off, and the first misses. 49 more measured values have no calculated one. A measured peak's assignment to a bonding is itself often inferred, and some were measured on another shell, as Ga's and Ge's 3d. As a test of the frozen core, HSE06's shifts between gas molecules were set against all-electron ΔSCF in PySCF: N 1s was, on average over 5 shifts, 0.07 eV (2%) off. Each value is one atom's, in one small model, and atoms of one bonding differ by a few tenths of an eV in a glass. The core is frozen but for the hole."], "members": [{"member": "a vacancy of Ti (built at Ti98), 2.3 Å into the electrode from the electrode's outer plane at interface 1: N116, 2.2 Å from the defect's centre, with bonds to five Ti", "r²SCAN": -0.62, "LAK": -0.64, "PBEsol": -0.61}, {"member": "a vacancy of Ti (built at Ti98), 2.3 Å into the electrode from the electrode's outer plane at interface 1: N120, 2.2 Å from the defect's centre, with bonds to five Ti", "r²SCAN": -0.63, "LAK": -0.64, "PBEsol": -0.62}, {"member": "a vacancy of Ti (built at Ti121), in the electrode's outer plane at interface 1: N101, 2.1 Å from the defect's centre, with bonds to five Ti", "r²SCAN": -0.68, "LAK": -0.69, "PBEsol": -0.67}, {"member": "a vacancy of Ti (built at Ti121), in the electrode's outer plane at interface 1: N104, 2.1 Å from the defect's centre, with bonds to five Ti", "r²SCAN": -0.66, "LAK": -0.67, "PBEsol": -0.65}], "agreement": {"margin": 0.1, "all methods": {"on_each_member's_sign": {"agree": 4, "disagree": 0}, "on_each_pair's_order": {"agree": 0, "disagree": 0, "too_close_to_tell": 6}}, "LAK against r²SCAN": {"on_each_member's_sign": {"agree": 4, "disagree": 0}, "on_each_pair's_order": {"agree": 0, "disagree": 0, "too_close_to_tell": 6}, "mean_difference": -0.0125, "mean_absolute_difference_as_percent_of_the_mean_size": 1.9, "mean_absolute_difference_in_changes_between_members_as_percent_of_their_mean_size": null}, "PBEsol against r²SCAN": {"on_each_member's_sign": {"agree": 4, "disagree": 0}, "on_each_pair's_order": {"agree": 0, "disagree": 0, "too_close_to_tell": 6}, "mean_difference": 0.01, "mean_absolute_difference_as_percent_of_the_mean_size": 1.5, "mean_absolute_difference_in_changes_between_members_as_percent_of_their_mean_size": null}}}]}